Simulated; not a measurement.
{"formula": "KIn4Br5", "space_group": "I4/m", "property": "spin–orbit splittings at the band edges", "method": {"name": "r²SCAN with spin–orbit coupling", "program": "dft", "known_error": "In our tests on 11 semiconductors with no atom heavier than tellurium, r²SCAN's split-off energies were typically 5% under the measured ones (in Carrier and Wei, arXiv:cond-mat/0403409), while its gaps are usually too narrow, and its spin splittings have had only one test against measurement (Sakano et al., arXiv:1205.3005)."}, "notes": ["The bands, and so the gap, were made self-consistent with spin–orbit coupling, with no atom moved.", "The crystal has an inversion, which with time reversal keeps every level twofold, so no band's spins are split.", "Coordinates of k are in the reciprocal axes of the conventional cell.", "The remaining notes are on the crystal's structure and ground state.", "The gap of a halide in r²SCAN+rVV10 is typically 25 to 35% too narrow, by our tests."], "structure": {"cell": {"a": 10.375, "c": 6.529}, "sites": [["K", "2a", 0, 0, 0], ["In", "8h", 0.1984, 0.3992, 0], ["Br", "2b", 0, 0, 0.5], ["Br", "8h", 0.1062, 0.7095, 0]], "relaxed_in": "r²SCAN+rVV10", "starting_structure": "a calculated one from the Alexandria database"}, "values": {"r²SCAN_gap_without_the_coupling_eV": 1.86, "r²SCAN_gap_with_the_coupling_eV": 1.83, "valence_top_at": "zone-boundary point k = (0.5, 0, 0.5)", "conduction_bottom_at": "zone-boundary point k = (0.5, 0, 0.5)", "valence_spin_splitting_meV": 0, "valence_spin_splitting_coefficient_α_eV_Å": 0, "conduction_spin_splitting_meV": 0, "conduction_spin_splitting_coefficient_α_eV_Å": 0}, "ground_state": {"method": "r²SCAN+rVV10", "program": "dft", "energy_above_hull_meV_per_atom": 61, "magnetic_order": "none"}, "notes_on_the_results": {"notes": ["Without the coupling, neither edge is a threefold level that lies clear of the other bands, so no split-off energy is given."]}, "run_times": {"this_property": ["r²SCAN single point, 2 runs (10 atoms): 9 s (32 k-points) and 14 s (108 k-points) on 4 vCPUs (Intel Xeon).", "r²SCAN single point with band energies, 2 runs (10 atoms, 32 k-points, bands at 38 k-points): 15 to 20 s each on 4 vCPUs (Intel Xeon).", "r²SCAN+SOC single point with band energies (10 atoms, 32 k-points, with a search for the band edges over many further k-points): 16 s on 16 vCPUs (Intel Xeon).", "Together these used 8.1 vCPU-minutes."]}}